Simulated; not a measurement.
{"title": "HF breaking the Si–O back bond of (*O)₂SiF₂, with H₂O as the proton's relay, on α-cristobalite SiO₂(101) with 4.9 F per nm² (after 1 HF)", "sort": "cleavage of a back bond", "process": "chemical etching, by neutral molecules or atoms in a vacuum, with no ions, light or solvent", "equation": "(*O)₂SiF₂ + HF(g) + H₂O(g) → (*O)SiF₃ + *OH + H₂O(g)", "notation": "A star marks an atom that is bound to the rest of the solid, a dot a dangling bond, and (g) one molecule or atom in the gas.", "surface": "α-cristobalite SiO₂(101) with 4.9 F per nm². The surface had already been through (*O)₃SiF + HF(g) → (*O)₂SiF₂ + *OH. Each earlier step gave the lowest such product that a search found, whatever its barrier.", "molecules": ["HF, hydrogen fluoride", "H₂O, water"], "series": [{"series": "A molecule breaks one of a surface atom's bonds (the etchant: HF; the surface: α-cristobalite SiO₂(101) with 4.9 F per nm²; the site: 1; the bond: to *O (a back bond); the atom's end groups: F₂; the atom's bonds to the solid: 2; the earlier steps: 1 × HF)", "what_changes": "the proton's relay", "here": "H₂O"}, {"series": "A molecule breaks one of a surface atom's bonds (the etchant: HF; the proton's relay: H₂O; the atom's end groups: F₂; the atom's bonds to the solid: 2; the earlier steps: 1 × HF; the kind of bond: one to the solid)", "what_changes": "the surface and its site, and where an atom has unlike bonds the one that breaks", "here": "α-cristobalite SiO₂(101) with 4.9 F per nm²; site 1; (*O)₂SiF₂; bond to *O (a back bond)"}, {"series": "A molecule breaks one of a surface atom's bonds (the etchant: HF; the proton's relay: H₂O; the surface: α-cristobalite SiO₂(101) with 4.9 F per nm²; the site: 1; the atom's end groups at first: F; the kind of bond: one to the solid; the earlier steps' gas: HF)", "what_changes": "the number of earlier steps on that atom", "here": "1, (*O)₂SiF₂, bond to *O (a back bond)"}, {"series": "A molecule breaks one of a surface atom's bonds (the etchant: HX; the proton's relay: H₂O; the surface: α-cristobalite SiO₂(101) with 4.9 X per nm²; the site: 1; the bond: to *O (a back bond); the atom's end groups: X₂; the atom's bonds to the solid: 2; the earlier steps: 1 × HX)", "what_changes": "the halogen X", "here": "F"}], "method": {"slab": "The slab was cut from the bulk crystal, with two sheets of tetrahedra. Its lowest layers are held at the bulk's places, and their cut bonds are capped with H. Its top was annealed with the learned potential PET-MAD-S 1.6, and r²SCAN+rVV10 then chose among several forms. For this record DFT relaxed all but the 40 held atoms of the slab's 106 (Si₃₂H₉O₅₆F₉), in a periodic cell of 12.86 by 12.86 Å at 99° (1.63 nm²) that is 22.5 Å high.", "dft": "Plane-wave PAW DFT, with a cutoff of 570 eV (around which the plane waves fade out), the Γ point alone, Gaussian smearing of 0.01 eV and a dipole correction. Each gas is one molecule in a box, at the same cutoff. Structures were converged on r²SCAN+rVV10's own forces, to 0.03 eV/Å unless a doubt says otherwise, by our optimiser, in which a learned potential only chooses the next point. Each energy is then a single point with a search for lower electronic states, magnetic ones included. The values in HSE06-D3(BJ), rev-vdW-DF2, RPBE and ωB97M-V are such single points on r²SCAN+rVV10's structures, and not those methods' own minima or saddles. RPBE has no dispersion term, so can put a state that dispersion binds, as it does a large adsorbed molecule, far too high.", "search": "Paths were searched with the potential PET-MAD (PET-MAD-S 1.6, learned from r²SCAN without spin), with D3(BJ) added. From 2 choices of reacting atoms it relaxed 175 poses with the bonds half made, tried to climb from 26 of them to saddles, and drove the bonds from 16 other starts, and found 40 paths, repeats included. 9 of the lowest paths were then tried in DFT. The record gives one that runs downhill from the gas if there is one, and otherwise the lowest, preferring those without side reactions. Each saddle has a negative curvature in DFT, and was followed down on both sides. A lower path, or another reaction altogether, may exist. Any barrier between the gas and the path's start wasn't searched for in DFT. Beside those counts, a second search from 34 new starts, with another learned potential, offered DFT two further paths. The lowest product was also sought by a second search, from new starts. Adsorbed forms were then sought again, by 236 relaxations on PET-MAD, this time also keeping those in which a proton passes to a base. DFT relaxed none of the new forms.", "clusters": "A value “on a cluster” is the slab's in ωB97M-V, plus the named method's less ωB97M-V's on H7F3O3Si2, which is cut from each structure around the reacting atoms, with H on its 4 cut bonds. A gas is its own cluster. Those runs are the DFT code's, all-electron and scalar-relativistic, with the functionals in x2c-TZVPPall with added diffuse functions, and with no counterpoise correction. CCSD(T) is on restricted Hartree–Fock orbitals, with a frozen core and frozen natural orbitals, in x2c-TZVPPall, and MP2 adds the step to x2c-QZVPPall with diffuse functions, without extrapolating. Whatever the cluster leaves out, such as most of a molecule's binding by dispersion, stays the hybrid's. As a test of the cut, the change from r²SCAN+rVV10 to ωB97M-V in the barrier differs by 0.02 eV between cluster and slab, or 3% of that value. The lowest product has a cluster of its own, around its reacting atoms and any other changed bonds, which is cut from the surface before the step too. No test of that cut is given.", "zero_point_terms": "They are harmonic, from the vibrations of 11 atoms at and around the reacting bonds, with all the others held.", "warnings": "The optimiser's points go through the program's interface for dynamics, which can warn of a trajectory's energy whenever the search jumps to an unrelated structure. A real change of electronic state at a given structure shows against its single point, and is then listed as a doubt."}, "known_errors": ["Where 17 saddles from the same search were set against experiments, mostly for small molecules on silicon and metals, r²SCAN+rVV10's energy from the gas was off by 0.38 eV on average (70% of their mean size), and too low in 16. Against seven measured activation energies of eliminations from silanes, halodisilanes and germanes in the gas, r²SCAN+rVV10 with zero-point terms was off by 0.18 eV on average (8%), and missed our mark on the changes between like reactions (0.28 eV off, or about 100% of their mean size). On those molecules ωB97M-V (7%) and CCSD(T) (5%) met our marks. The highest step of one atom's removal didn't predict the measured activation energies of eight whole etches of Si and SiO₂, and missed our mark. Three of those, all by halogens or their atoms, had a stage for which no path to a stable product was found, and the other five were off by 0.8 eV on average (about 80%).", "In a random 44 steps with a whole barrier, a harder search from another seed moved that by a mean 0.04 eV (3%), and lowered no highest saddle by over 0.05 eV, but in two it found only a barrier 0.3 or 0.5 eV (5 or 48%) higher. Of eight with a partial or stray path, it lowered one by 1.05 eV (75% of those barriers' mean). Of 11 with no barrier, it gave a saddle in one. ", "Energies are electronic ones, extrapolated to no smearing, with no zero-point, thermal or entropy terms and no spin–orbit coupling. They hold for this slab and coverage, and the slab's size wasn't varied for this case.", "A lower adsorbed form may still lie nearby. ", "A surface that earlier steps prepared may not be in its lowest form. "], "reacting_bonds": {"mechanism_searched": "The reacting Si atom gains F, and the O atom from which it parts gains H. The proton goes by way of H₂O, which takes it and gives up one of its own.", "site_and_mechanism": "by a relay", "bonds_to_form": ["Si81–F107", "O109–H108", "O85–H110"], "bonds_to_break": ["F107–H108", "O109–H110", "Si81–O85"]}, "outcome": "One saddle was found on the path.", "values": [{"quantity": "barrier", "definition": "The energy of the saddle less that of the adsorbed complex. The path itself starts 0.17 eV above the latter, and no barrier between those two was calculated.", "eV": {"r²SCAN+rVV10": 0.65, "CCSD(T) on a cluster": 0.85, "HSE06-D3(BJ)": 0.75, "rev-vdW-DF2": 0.65, "RPBE": 0.97, "ωB97M-V": 0.76}, "agreement": "The slab's 4 methods with dispersion span 0.11 eV, or 17% of r²SCAN+rVV10's value.", "zero_point_term_to_add_eV": {"r²SCAN+rVV10": -0.01}}, {"quantity": "saddle's energy from the gas", "definition": "The energy of the saddle less that of the reactants apart. It's negative where the saddle lies below the gas's level.", "eV": {"r²SCAN+rVV10": -0.28, "CCSD(T) on a cluster": 0.07, "HSE06-D3(BJ)": -0.05, "rev-vdW-DF2": -0.14, "RPBE": 0.66, "ωB97M-V": -0.06}, "agreement": "The slab's 4 methods with dispersion agree on the sign, and span 0.23 eV, or 82% of r²SCAN+rVV10's value. RPBE, without dispersion, has the opposite sign to r²SCAN+rVV10. CCSD(T) on a cluster has the opposite sign to r²SCAN+rVV10.", "zero_point_term_to_add_eV": {"r²SCAN+rVV10": 0.16}}, {"quantity": "reverse barrier", "definition": "The energy of the saddle less that of the path's end.", "eV": {"r²SCAN+rVV10": 0.51, "CCSD(T) on a cluster": 0.72, "HSE06-D3(BJ)": 0.53, "rev-vdW-DF2": 0.49, "RPBE": 0.69, "ωB97M-V": 0.62}, "agreement": "The slab's 4 methods with dispersion span 0.13 eV, or 25% of r²SCAN+rVV10's value.", "zero_point_term_to_add_eV": {"r²SCAN+rVV10": -0.01}}, {"quantity": "adsorption energy", "definition": "The energy of the adsorbed complex less that of the reactants apart. It's negative where the gas binds, before it reacts. Only places near the reacting sites were searched.", "eV": {"r²SCAN+rVV10": -0.93, "CCSD(T) on a cluster": -0.78, "HSE06-D3(BJ)": -0.8, "rev-vdW-DF2": -0.79, "RPBE": -0.31, "ωB97M-V": -0.82}, "agreement": "The slab's 4 methods with dispersion agree on the sign, and span 0.14 eV, or 15% of r²SCAN+rVV10's value. RPBE, without dispersion, has the same sign as r²SCAN+rVV10.", "zero_point_term_to_add_eV": {"r²SCAN+rVV10": 0.17}}, {"quantity": "reaction energy", "definition": "The energy of the products apart less that of the reactants apart. It's negative where the step releases energy. The surface after was relaxed from this path's end, and may not be in its lowest form.", "eV": {"r²SCAN+rVV10": -0.29, "CCSD(T) on a cluster": -0.19, "HSE06-D3(BJ)": -0.13, "rev-vdW-DF2": -0.18, "RPBE": 0.13, "ωB97M-V": -0.21}, "agreement": "The slab's 4 methods with dispersion agree on the sign, and span 0.16 eV, or 55% of r²SCAN+rVV10's value. RPBE, without dispersion, has the opposite sign to r²SCAN+rVV10.", "zero_point_term_to_add_eV": {"r²SCAN+rVV10": 0.1}}, {"quantity": "reaction energy to the lowest product found", "definition": "The same equation's energy, to the lowest product of a separate search over sites and conformers, which a learned potential proposed and DFT relaxed. No path to that product was calculated. This case's series take this value. Its route or site: by a relay. In it O78 is bonded to H110 and Si54; Si81 is bonded to F101, F105, F107 and O85; F107 is bonded to Si81; H110 is bonded to O78.", "eV": {"r²SCAN+rVV10": -0.53, "CCSD(T) on a cluster": -0.46, "HSE06-D3(BJ)": -0.41, "rev-vdW-DF2": -0.46, "RPBE": -0.29, "ωB97M-V": -0.46}, "agreement": "The slab's 4 methods with dispersion agree on the sign, and span 0.12 eV, or 23% of r²SCAN+rVV10's value. RPBE, without dispersion, has the same sign as r²SCAN+rVV10."}, {"quantity": "reaction energy before anything leaves", "definition": "The energy of the path's end less that of the reactants apart.", "eV": {"r²SCAN+rVV10": -0.79, "CCSD(T) on a cluster": -0.64, "HSE06-D3(BJ)": -0.58, "rev-vdW-DF2": -0.63, "RPBE": -0.03, "ωB97M-V": -0.69}, "agreement": "The slab's 4 methods with dispersion agree on the sign, and span 0.21 eV, or 27% of r²SCAN+rVV10's value.", "zero_point_term_to_add_eV": {"r²SCAN+rVV10": 0.18}}, {"quantity": "desorption energy of what leaves", "definition": "The energy of the products apart less that of the path's end. It includes the surface's relaxation afterwards, and no barrier to it was searched for. In r²SCAN+rVV10 its surface after the step lies 0.24 eV above the lowest product found, so a better way to the gas may need up to that much less.", "eV": {"r²SCAN+rVV10": 0.51, "CCSD(T) on a cluster": 0.45, "HSE06-D3(BJ)": 0.45, "rev-vdW-DF2": 0.45, "RPBE": 0.16, "ωB97M-V": 0.48}, "agreement": "The slab's 4 methods with dispersion agree on the sign, and span 0.06 eV, or 12% of r²SCAN+rVV10's value. RPBE, without dispersion, has the same sign as r²SCAN+rVV10.", "zero_point_term_to_add_eV": {"r²SCAN+rVV10": -0.08}}], "rate_constants": {"about": "log₁₀ of rates in s⁻¹ over one saddle at one site, by harmonic transition-state theory. Each takes its method's energies, and r²SCAN+rVV10's quantum vibrations of the atoms that the zero-point terms cover, with those under 50 cm⁻¹ raised to that. The spread is that of the methods with dispersion. It isn't the whole error, since tunnelling, other paths, anharmonic motion and the other atoms' entropy are left out. None is given where a barrier is too low for the theory, or from a molecule that the method binds by under 3kT. They haven't been checked against measurements, and aren't rates of growth or etching.", "tables": [{"of": "From the adsorbed complex over the saddle. The molecule can desorb instead, so this doesn't rank gases by how readily they react.", "rates": [{"celsius": 25, "log10_per_second": {"r²SCAN+rVV10": 0.4, "CCSD(T) on a cluster": -3.1, "HSE06-D3(BJ)": -1.4, "rev-vdW-DF2": 0.4, "RPBE": -5.1, "ωB97M-V": -1.5}, "spread_in_decades": 3.5}, {"celsius": 250, "log10_per_second": {"r²SCAN+rVV10": 4.6, "CCSD(T) on a cluster": 2.6, "HSE06-D3(BJ)": 3.6, "rev-vdW-DF2": 4.6, "RPBE": null, "ωB97M-V": 3.6}, "spread_in_decades": 2.0}, {"celsius": 600, "log10_per_second": {"r²SCAN+rVV10": 6.8, "CCSD(T) on a cluster": 5.6, "HSE06-D3(BJ)": 6.2, "rev-vdW-DF2": 6.8, "RPBE": null, "ωB97M-V": 6.2}, "spread_in_decades": 1.2}]}, {"of": "Backwards from the path's end over the saddle. The molecule can desorb instead, so this doesn't rank gases by how readily they react.", "rates": [{"celsius": 25, "log10_per_second": {"r²SCAN+rVV10": 3.0, "CCSD(T) on a cluster": -0.5, "HSE06-D3(BJ)": 2.6, "rev-vdW-DF2": 3.3, "RPBE": -0.1, "ωB97M-V": 1.0}, "spread_in_decades": 3.8}, {"celsius": 250, "log10_per_second": {"r²SCAN+rVV10": 6.2, "CCSD(T) on a cluster": 4.2, "HSE06-D3(BJ)": 6.0, "rev-vdW-DF2": 6.4, "RPBE": null, "ωB97M-V": 5.1}, "spread_in_decades": 2.2}, {"celsius": 600, "log10_per_second": {"r²SCAN+rVV10": 7.9, "CCSD(T) on a cluster": 6.7, "HSE06-D3(BJ)": 7.7, "rev-vdW-DF2": 8.0, "RPBE": null, "ωB97M-V": 7.2}, "spread_in_decades": 1.3}]}]}, "states": {"about": "All of these are r²SCAN+rVV10's, unless a key names another method. An atom's number is its place in the cell, and a bonded neighbour is any atom within about 1.3 times the sum of the covalent radii, which at a saddle can be a mere contact. Energies count from the surface before the step, with any arriving gas far away. An imaginary wavenumber is from DFT's curvature along a direction that the optimiser's model gave, so its size is a lower limit. Stiff vibrations are the harmonic ones above 1300 cm⁻¹, of the atoms around the reacting bonds alone. A slab's gap and edges are those of the whole thin slab at its k-points, surface states and underside included, so they aren't the material's own. Where a molecule has no bound empty level, its LUMO is a state of its box. The dipole is the whole cell's, and is positive where its positive end is on top.", "in_order": [{"state": "the surface before the step", "is": "a minimum", "lengths_Å": {"Si81–O85": 1.6}, "bonded_neighbours_Å": {"Si81": "F101 1.57, F105 1.58, O78 1.59, O85 1.60", "O85": "Si81 1.60, Si61 1.61"}, "bader_charges_e": {"Si81": 3.39, "O85": -1.68}, "gap_eV": {"r²SCAN+rVV10": 7.0, "HSE06-D3(BJ)": 8.18}, "band_edges_from_the_vacuum_eV": {"r²SCAN+rVV10": {"highest_filled": -9.27, "lowest_empty": -2.26}, "HSE06-D3(BJ)": {"highest_filled": -10.19, "lowest_empty": -2.01}}, "dipole_e_Å": -0.98, "angles_deg": {"Si81–O85–Si61": 148}}, {"state": "the first arriving gas", "is": "a molecule of HF", "lengths_Å": {"F107–H108": 0.92}, "stiff_vibrations_per_cm": [4095], "bonded_neighbours_Å": {"F107": "H108 0.92", "H108": "F107 0.92"}, "bader_charges_e": {"F107": -0.72, "H108": 0.72}, "homo_lumo_gap_eV": {"r²SCAN+rVV10": 9.73, "HSE06-D3(BJ)": 10.74}}, {"state": "the second arriving gas", "is": "a molecule of H₂O", "lengths_Å": {"O109–H110": 0.96}, "stiff_vibrations_per_cm": [1643, 3811, 3912], "bonded_neighbours_Å": {"O109": "H110 0.96, H111 0.96", "H110": "O109 0.96"}, "bader_charges_e": {"O109": -1.14, "H110": 0.57}, "homo_lumo_gap_eV": {"r²SCAN+rVV10": 7.22, "HSE06-D3(BJ)": 7.97}}, {"state": "the adsorbed complex", "is": "a minimum off the path, the lowest that was found with the gas whole, which may lie at another site", "energy_eV": -0.93, "lengths_Å": {"O109–H108": 1.55, "F107–H108": 0.96, "O109–H110": 0.96, "H111–F104": 2.12, "F107–Si61": 2.99}, "stiff_vibrations_per_cm": [1647, 3183, 3776, 3857], "bonded_neighbours_Å": {"Si61": "O85 1.60, O65 1.61, O45 1.62, O72 1.62", "F104": "Si84 1.58", "F107": "H108 0.96", "H108": "F107 0.96", "O109": "H111 0.96, H110 0.96", "H110": "O109 0.96", "H111": "O109 0.96"}, "bader_charges_e": {"Si61": 3.37, "F104": -0.87, "F107": -0.79, "H108": 0.74, "O109": -1.17, "H110": 0.61, "H111": 0.61, "sum over the atoms from the gas": 0.01}, "gap_eV": {"r²SCAN+rVV10": 6.66, "HSE06-D3(BJ)": 7.95}, "dipole_e_Å": -0.96}, {"state": "the path's start", "is": "a minimum", "energy_eV": -0.76, "lengths_Å": {"Si81–F107": 2.73, "O109–H108": 1.59, "O85–H110": 2.6, "F107–H108": 0.96, "O109–H110": 0.97, "Si81–O85": 1.61}}, {"state": "the saddle", "is": "a saddle", "energy_eV": -0.28, "lengths_Å": {"Si81–F107": 1.71, "O109–H108": 0.99, "O85–H110": 1.35, "F107–H108": 1.65, "O109–H110": 1.11, "Si81–O85": 1.74}, "angles_deg": {"H108–F107–Si81": 126, "O85–Si81–F107": 87, "F107–H108–O109": 132, "H110–O109–H108": 95, "O109–H110–O85": 168, "Si81–O85–H110": 111}, "imaginary_wavenumber_per_cm": 115, "stiff_vibrations_per_cm": [1503, 1640, 1919, 3323, 3659], "bonded_neighbours_Å": {"Si81": "F101 1.60, F105 1.63, F107 1.71, O78 1.69, O85 1.74", "O85": "Si61 1.64, Si81 1.74", "F107": "Si81 1.71", "H108": "O109 0.99", "O109": "H111 0.97, H108 0.99, H110 1.11", "H110": "O109 1.11"}, "bader_charges_e": {"Si81": 3.39, "O85": -1.61, "F107": -0.85, "H108": 0.69, "O109": -1.19, "H110": 0.66}, "gap_eV": {"r²SCAN+rVV10": 6.47, "HSE06-D3(BJ)": 7.64}, "dipole_e_Å": -0.65}, {"state": "the path's end", "is": "a minimum", "energy_eV": -0.79, "lengths_Å": {"Si81–F107": 1.57, "O109–H108": 0.96, "O85–H110": 0.99, "F107–H108": 2.84, "O109–H110": 1.7, "Si81–O85": 2.66}, "stiff_vibrations_per_cm": [1631, 3331, 3778, 3877], "bonded_neighbours_Å": {"Si81": "F101 1.57, F107 1.57, F105 1.57, O78 1.60", "O85": "H110 0.99, Si61 1.60", "F107": "Si81 1.57", "H108": "O109 0.96", "O109": "H111 0.96, H108 0.96", "H110": "O85 0.99"}, "bader_charges_e": {"Si81": 3.39, "O85": -1.49, "F107": -0.86, "H108": 0.61, "O109": -1.16, "H110": 0.66}, "gap_eV": {"r²SCAN+rVV10": 6.7, "HSE06-D3(BJ)": 7.88}, "dipole_e_Å": -0.59}, {"state": "the surface after the step", "is": "a minimum", "lengths_Å": {"Si81–F107": 1.58, "O85–H110": 0.96, "Si81–O85": 2.85}, "stiff_vibrations_per_cm": [3785], "bonded_neighbours_Å": {"Si81": "F101 1.56, F105 1.56, F107 1.58, O78 1.60", "O85": "H110 0.96, Si61 1.61", "F107": "Si81 1.58", "H110": "O85 0.96"}, "bader_charges_e": {"Si81": 3.39, "O85": -1.45, "F107": -0.86, "H110": 0.62}, "gap_eV": {"r²SCAN+rVV10": 6.88, "HSE06-D3(BJ)": 8.08}, "band_edges_from_the_vacuum_eV": {"r²SCAN+rVV10": {"highest_filled": -9.12, "lowest_empty": -2.24}, "HSE06-D3(BJ)": {"highest_filled": -10.07, "lowest_empty": -1.99}}, "dipole_e_Å": -0.94}, {"state": "the leaving gas", "is": "a molecule of H₂O", "lengths_Å": {"O109–H108": 0.96}, "stiff_vibrations_per_cm": [1642, 3811, 3912], "bonded_neighbours_Å": {"H108": "O109 0.96", "O109": "H108 0.96, H111 0.96"}, "bader_charges_e": {"H108": 0.57, "O109": -1.14}, "homo_lumo_gap_eV": {"r²SCAN+rVV10": 7.22, "HSE06-D3(BJ)": 7.97}}]}, "structures": {"about": "Positions in Å of the reacting groups and the atoms that hold them, with the vacuum along +z. The minima and saddles are r²SCAN+rVV10's. The slab is periodic in its plane, so two bonded atoms may be printed a cell apart.", "the path's start": "Si61 7.41 14.03 11.84; O78 3.84 13.41 12.36; Si81 4.94 13.30 13.53; O85 6.42 13.36 12.90; F101 4.66 14.49 14.51; F105 4.70 11.89 14.20; F107 6.59 13.11 15.70; H108 7.33 12.57 15.43; O109 8.51 11.76 14.75; H110 8.43 12.00 13.82; H111 9.38 12.07 15.03", "the saddle": "Si61 7.38 13.98 11.79; O78 4.15 13.48 12.26; Si81 4.97 13.22 13.72; O85 6.53 13.23 12.97; F101 4.48 14.61 14.34; F105 4.25 11.77 13.91; F107 5.78 12.89 15.19; H108 7.39 12.54 15.35; O109 8.10 12.42 14.67; H110 7.48 12.74 13.81; H111 8.82 13.06 14.81", "the path's end": "Si61 7.58 13.89 11.74; O78 3.93 13.23 12.38; Si81 4.38 13.22 13.92; O85 6.77 12.97 12.77; F101 5.21 14.50 14.31; F105 3.07 13.30 14.79; F107 5.07 11.90 14.42; H108 7.71 11.15 15.17; O109 8.25 11.73 14.64; H110 7.28 12.50 13.47; H111 8.73 12.29 15.25"}, "run_times": ["search for the lowest product with the learned potential PET-MAD and D3(BJ), 3 runs (106 to 111 atoms): 204 to 467 s each on 16 vCPUs (AMD EPYC, Intel Xeon).", "r²SCAN+rVV10 relaxation, with the learned potential PET-MAD choosing the steps, 16 runs (104 to 111 atoms): 32 to 153 s each on 16 vCPUs (AMD EPYC, Intel Xeon).", "r²SCAN+rVV10 single point, with a search for lower electronic states, 19 runs (104 to 111 atoms): 35 to 142 s each on 16 vCPUs (AMD EPYC, AMD EPYC 9755, Intel Xeon, Intel Xeon 6975P-C).", "r²SCAN+rVV10 relaxation of a molecule in the DFT code, with the learned potential PET-MAD choosing the steps, 3 runs (2 to 3 atoms): 11 to 55 s each on 8 vCPUs (AMD EPYC, Intel Xeon).", "r²SCAN+rVV10 single point of a molecule in the DFT code, with a search for lower electronic states, 3 runs (2 to 3 atoms): 12 to 48 s each on 8 vCPUs (AMD EPYC, Intel Xeon).", "relaxations with the learned potential PET-MAD and D3(BJ) (106 atoms): 212 s on 8 vCPUs (Intel Xeon).", "search for the step's paths with the learned potential PET-MAD and D3(BJ) (111 atoms): 2,822 s on 16 vCPUs (AMD EPYC).", "starts for a second search with the learned potential PET-MAD and D3(BJ) (111 atoms): 240 s on 8 vCPUs (AMD EPYC).", "searches for saddles and their ends with a learned potential, and not DFT (111 atoms): 89 s on one shared H100.", "single points on a second search's paths with the learned potential PET-MAD and D3(BJ) (111 atoms): 158 s on 4 vCPUs (Intel Xeon).", "r²SCAN+rVV10 search for saddles and their ends in the DFT code, with the learned potential PET-MAD choosing the steps (111 atoms): 2,010 s on 16 vCPUs (Intel Xeon).", "first guesses at the step's saddles with the learned potential PET-MAD and D3(BJ) (108 atoms): 630 s on 16 vCPUs (AMD EPYC).", "relaxations with a learned potential, and not DFT (108 atoms): 72 s on one shared H100.", "checks of the proposed structures with the learned potential PET-MAD and D3(BJ) (108 atoms): 22 s on 8 vCPUs (AMD EPYC).", "rev-vdW-DF2 single point, with a search for lower electronic states, 2 runs (106 to 108 atoms): 29 to 88 s each on 16 vCPUs (AMD EPYC, Intel Xeon).", "RPBE single point, with a search for lower electronic states, 2 runs (106 to 108 atoms): 20 to 41 s each on 16 vCPUs (AMD EPYC, Intel Xeon).", "HSE06-D3(BJ) single point, with a search for lower electronic states (108 atoms): 391 s on 16 vCPUs (AMD EPYC 9755).", "ωB97M-V single point, with a search for lower electronic states, 2 runs (106 to 108 atoms): 414 to 974 s each on 16 vCPUs (AMD EPYC, Intel Xeon).", "rev-vdW-DF2 single point of a molecule in the DFT code, with a search for lower electronic states, 3 runs (2 to 3 atoms): 9 to 28 s each on 8 vCPUs (AMD EPYC, Intel Xeon).", "RPBE single point of a molecule in the DFT code, with a search for lower electronic states, 3 runs (2 to 3 atoms): 6 to 18 s each on 8 vCPUs (AMD EPYC, Intel Xeon).", "HSE06-D3(BJ) single point of a molecule in the DFT code, with a search for lower electronic states, 3 runs (2 to 3 atoms): 12 to 20 s each on 8 vCPUs (AMD EPYC, Intel Xeon).", "ωB97M-V single point of a molecule in the DFT code, with a search for lower electronic states, 3 runs (2 to 3 atoms): 30 to 64 s each on 8 vCPUs (AMD EPYC, Intel Xeon).", "HSE06-D3(BJ) single point, with a search for lower electronic states (106 atoms): 14 s on one H100.", "rev-vdW-DF2 single points on 4 structures in the DFT code, with a search for lower electronic states (111 atoms): 296 s on 16 vCPUs (AMD EPYC).", "RPBE single points on 4 structures in the DFT code, with a search for lower electronic states (111 atoms): 204 s on 16 vCPUs (Intel Xeon).", "HSE06-D3(BJ) single points on 4 structures in the DFT code, with a search for lower electronic states (111 atoms): 1,351 s on 16 vCPUs (AMD EPYC).", "ωB97M-V single points on 4 structures in the DFT code, with a search for lower electronic states (111 atoms): 3,717 s on 16 vCPUs (Intel Xeon).", "r²SCAN+rVV10 force constants by finite differences in the DFT code, 5 runs (106 to 111 atoms): 507 to 1,439 s each on 16 vCPUs (AMD EPYC, Intel Xeon).", "r²SCAN+rVV10 force constants by finite differences in the DFT code, 3 runs (2 to 3 atoms): 25 to 72 s each on 8 vCPUs (AMD EPYC, Intel Xeon).", "search for adsorbed complexes with the learned potential PET-MAD and D3(BJ), 2 runs (111 atoms): 355 to 441 s each on 16 vCPUs (AMD EPYC, Intel Xeon).", "single points of a molecule or a capped cluster in HSE06-D3(BJ), ωB97M-V, r²SCAN+rVV10, in a triple-zeta basis, in the DFT code, 10 runs (2 to 15 atoms): 3 to 22 s each on 8 vCPUs (AMD EPYC, AMD EPYC 9755, Intel Xeon).", "CCSD(T) of a molecule or a capped cluster in a triple-zeta basis, with MP2 in a quadruple-zeta one, in the DFT code, 7 runs (10 to 15 atoms): 24 to 69 s each on 16 vCPUs (AMD EPYC, AMD EPYC 9755, Intel Xeon).", "CCSD(T) of a molecule or a capped cluster in a triple-zeta basis, with MP2 in a quadruple-zeta one, in the DFT code, 3 runs (2 to 3 atoms): 4 to 5 s each on 8 vCPUs (AMD EPYC, Intel Xeon)."]}